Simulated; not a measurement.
{"formula": "NaAgGa2O4", "space_group": "I-4", "property": "relaxed structure and formation energy", "method": {"name": "r²SCAN", "program": "dft", "known_error": "On oxides and halides in our tests, it missed measured formation enthalpies by 0.07 eV per atom and volumes by 1% on average. Its competing phases and elements may have used any of our builds. Put on one zero, their energies agreed within 0.13 meV per atom in nine of ten, but about one magnetic run in fifty ended in another state."}, "notes": ["A learned potential took the relaxation's first steps, and DFT finished it. No distortion of lower symmetry was looked for, except any that an order of spins or orbitals brings, so the crystal may be unstable against one.", "The hull is built from a list of measured and predicted phases of these elements, in the same method. Most of those were relaxed by a learned potential and then loosely by DFT, which in a few left the potential's cell as it was.", "In our tests the cohesive energies of 22 transition metals missed by 0.4 eV per atom on average, and a compound carries its elements' errors in proportion.", "A label such as Ga1 counts that element's sites, in the structure's order.", "The formation energy is relative to bcc Na, fcc Ag, α-Ga and O₂ molecules.", "Our list of phases has no other structure of this formula, so none was compared.", "r²SCAN puts Cu's and Ag's filled d levels too high, so such a compound's gap is typically 0.8 to 1.5 eV too narrow, and can close."], "values": {"formation_energy_eV_per_atom": -1.692, "energy_above_hull_meV_per_atom": 49, "cohesive_energy_eV_per_atom": 4.32, "band_gap_eV": 1.29, "gap_is_direct": false, "least_direct_gap_eV": 1.68, "density_g_per_cm3": 5.24, "volume_Å3_per_atom": 13.25, "magnetic_order": "none", "dimensions_of_bonding": 3, "is_polar": false, "nearest_neighbours_Å": {"Ga–O": 1.84, "Na–O": 2.33, "Ag–O": 2.37}, "neighbours": {"Na": "4 O at 2.33 Å [NaO₄, with angles of 101 and 129°]", "Ag": "4 O at 2.37 Å [AgO₄, with angles of 101 and 128°]", "Ga1": "4 O at 1.85 Å [GaO₄ tetrahedron, angles 107 to 115°]", "Ga2": "4 O at 1.84 Å [GaO₄ tetrahedron]", "O": "2 Ga at 1.84 and 1.85 Å (124° apart), 1 Na at 2.33 Å and 1 Ag at 2.37 Å"}, "shortest_distances_of_other_pairs_Å": {"Na–Ag": 3.26, "Na–Ga": 3.26, "Ag–Ga": 3.26, "Ga–Ga": 3.26}, "lowest_mixture_of_other_formulas": [{"formula": "AgGaO2", "space_group": "P6_3/mmc", "share_of_atoms": 0.5, "formation_energy_eV_per_atom": -1.423, "structure_is_from": "the Materials Project"}, {"formula": "NaGaO2", "space_group": "Pna2_1", "share_of_atoms": 0.5, "formation_energy_eV_per_atom": -2.06, "structure_is_from": "the Materials Project"}], "energy_above_that_mixture_meV_per_atom": 49}, "structure": {"cell": {"a": 5.1, "c": 8.152}, "sites": [["Na", "2a", 0, 0, 0], ["Ag", "2c", 0, 0.5, 0.25], ["Ga", "2b", 0, 0, 0.5], ["Ga", "2d", 0, 0.5, 0.75], ["O", "8g", 0.1694, 0.2536, 0.6226]], "relaxed_in": "r²SCAN", "before_relaxation": {"source": "a calculated one, made by putting other elements into a structure from the Materials Project or the Crystallography Open Database and relaxing it with the learned potential PET-OMat", "space_group": "I-4", "cell": {"a": 5.14, "c": 8.405}, "sites": [["Na", "2a", 0, 0, 0], ["Ag", "2c", 0, 0.5, 0.25], ["Ga", "2b", 0, 0, 0.5], ["Ga", "2d", 0, 0.5, 0.75], ["O", "8g", 0.1699, 0.2534, 0.6229]]}}, "notes_on_the_results": {"notes": ["Through its 4 O, Na shares corners with 4 Ag and 8 Ga. Through its 4 O, Ag shares corners with 4 Na and 8 Ga. Through its 4 O, each Ga shares corners with 4 Na, 4 Ag and 4 Ga (Ga–O–Ga 124°).", "No moments survive from a start with parallel spins.", "The band gap is indirect, from a point near k = (0.65, 0.05, 0) to Γ. The least direct gap lies at Γ. Here k is in the reciprocal axes of the conventional cell."]}, "run_times": {"relaxation_and_ground_state": ["r²SCAN single point, 2 runs (8 atoms): 11 s (400 k-points) and 13 s (5×5×5 k-mesh, spin-polarised) on 4 vCPUs (Intel Xeon).", "r²SCAN relaxation (8 atoms, 5×5×5 k-mesh, 5 steps): 5 s on 16 vCPUs (AMD EPYC).", "r²SCAN single point with band energies, 3 runs (8 atoms, 5×5×5 k-mesh): from 4 s (bands at 15 k-points) to 20 s (bands at 79 k-points) on 4 vCPUs, summing to 32 s.", "Together these used 5.1 vCPU-minutes."]}}